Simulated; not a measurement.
{"film": "amorphous In–Ga–Zn oxide (In:Ga:Zn = 5:1:3)", "defect": "an oxygen vacancy", "method": "Plane-wave PAW DFT in VASP 6.6.1, with the potentials In_d, Ga_d_GW, Zn, O and H, at 450 eV, in a periodic amorphous cell of about 72 metal atoms, made self-consistent at the one k-point (¼, ¼, ¼). Each run begins with a rough one in PBEsol, which in a charged cell gives a BRMIX warning, as it starts from neutral atoms. Every run is a single point at a structure that r²SCAN relaxed in our DFT code, in a cell that a learned potential had quenched. A defect's structure is a minimum from a search about one site. It needn't be the lowest there, nor its charge the stable one. The cell has one defect for about 100 O, and a uniform background cancels any charge. Its O are matched to the perfect film's by the least movement, which also names any vacant site, and a distance from the defect is from the nearest of that site and its H. The O K edge is the absorption of X-rays by one O's 1s electron, in the dipole approximation, as the mean of three polarisations. The cell is made self-consistent, without spin, with a whole 1s electron or half of one taken from that O and from the cell, in the meta-GGA r²SCAN or LAK. With that density held, the empty levels are found at four special k-points. A line's energy is its level, plus the cost in total energy of the whole hole in the same functional, plus one constant for each method, which puts crystalline ZnO's highest peak at 537.6 eV, the median of seven published spectra, which span 1.1 eV. Lines are Gaussians, 1 eV wide at half height, and there are no vibrations or excitations of a second electron. Everything is for 528 to 548 eV. The edge is where the cross-section first reaches 0.25 Mb, the mean energy is weighted by it, and a peak is a maximum that stands out by 3% of the highest. An initial-state shift is the depth of r²SCAN's 1s level with no hole, less the mean in the perfect cell. For that, the levels of the half of the atoms that lie furthest from the defect are aligned with the perfect cell's. The O is the hydroxyl's, or at a vacancy the one within 4 Å whose level the vacancy changes most, up or down. It's compared with the O at the same site of the perfect film. A film's spectrum would be the mean over all its O. The initial-state shifts aren't corrected for the charged defect's periodic images or background. In, Ga and Zn count as bonded to O within 2.65, 2.35 and 2.5 Å, and to H within 2.45, 2.2 and 2.25, and H to O within 1.3.", "film's_making": "The film is modelled by 6 cubic, periodic and stoichiometric cells of 168 atoms, with no surface and no hydrogen of their own. A learned potential cooled each from a melt, at 10 K/ps from 1,900 to 700 K, at no pressure. 2 more of this film's cells were dropped for beginning to crystallise. r²SCAN relaxed the cells to zero pressure, though a cube keeps a shear stress of about 1 GPa, and aged them: it put a vacancy (neutral, and +2) or a proton at each O, or a hydride beside each metal atom, relaxed, undid that and relaxed again, and kept any form that was over 0.04 eV lower with no O–O or metal–metal bond. A wider search can still find lower ones. A sputtered or ALD film isn't made so, and its structure may differ.", "known_errors": "At three sites in r²SCAN with a whole hole, a 3×3×3 mesh in place of the four k-points changed the cross-section by 1% on average, and moved the edge and peaks by at most 0.1 eV, though a faint peak can come or go. No larger cell was tried, and no second code has repeated a spectrum.", "lab_check": "Six measured peaks of crystalline β-Ga₂O₃, In₂O₃ and Mg(OH)₂ were compared with our nearest ones. On the scale that we had fixed beforehand, from the highest peaks of ZnO and MgO, r²SCAN's with a whole hole were 1.0 eV off on average, or 30% of the peaks' spacing, which misses our bar of 15%. That matched different peaks of MgO, so after seeing the spectra we set the scale here on ZnO alone. On it the miss is 0.5 eV (15%) with a whole hole in either functional, which is no fresh test. Half a hole does as well on the oxides, but gives no separate first peak in the hydroxide. The heights weren't checked, and we found no measured spectrum of a film like these or of a defect.", "series": "O K edges: oxygen vacancies in amorphous In–Ga–Zn oxide (In:Ga:Zn = 5:1:3)", "cell": {"name": "cell 5, site 83", "atoms_with_no_defect": "In40 Ga8 Zn24 O96", "side_Å": 12.97, "film's_density_g/cm³": 6.31}, "charge": "+2", "metals_about_the_vacant_site_in_the_perfect_film": "InGaZn", "atoms_within_4_Å_of_the_defect_or_described_below,_by_their_numbers_in_this_cell,_xyz_in_Å": "the vacant site: 0.00 0.00 0.00; O 126: 1.27 0.81 0.89; Ga 47: -1.22 -1.18 -0.50; O 95: 0.72 -1.66 -0.61; Zn 48: -0.18 1.93 0.68; In 10: 2.32 -0.34 -0.46; O 160: -2.53 0.12 -0.32; O 158: -1.26 -2.14 1.04; O 98: 1.80 0.60 -2.29; O 136: -1.34 -1.71 -2.27; O 121: -0.94 1.28 -2.87; Zn 69: 0.08 -0.41 -3.28; In 20: 0.65 -3.13 1.04; O 150: -1.70 2.92 0.03; O 99: -0.85 2.12 2.60; O 157: 0.82 3.33 -0.78; Zn 68: 2.45 1.69 2.10; In 17: -2.67 1.92 -1.56; Zn 63: 0.27 -2.96 -2.12; In 30: 0.85 2.38 -2.66; O 91: 3.18 -1.48 1.25; Zn 61: 2.29 -0.87 2.99; O 149: 1.06 -2.33 2.93", "O": "atom 157", "is": "the most changed O within 4 Å", "neighbours_(and_how_many_O_each_metal_has)": "Ga at 1.85 Å (4 O), Zn at 2.04 Å (4 O), In at 2.11 Å (5 O), Zn at 2.26 Å (4 O)", "from_the_defect_Å": 3.52, "in_the_perfect_film": "Ga at 1.97 Å (5 O), Zn at 2.04 Å (4 O), In at 2.09 Å (5 O), In at 2.33 Å (7 O)", "moved_from_there_Å": 1.04, "initial-state_shift_in_r²SCAN_eV": 0.36, "of_which_the_change_from_the_perfect_film_eV": 0.34, "absorption_in_the_perfect_film": {"cross-section_in_Mb_at_every_0.5_eV_from_528_eV": {"r²SCAN, whole hole": "0.00 0.00 0.00 0.00 0.00 0.02 0.07 0.20 0.45 0.79 0.97 0.86 0.73 0.72 0.68 0.66 0.67 0.64 0.58 0.56 0.55 0.54 0.49 0.45 0.51 0.63 0.75 0.74 0.62 0.57 0.55 0.52 0.49 0.48 0.45 0.41 0.39 0.37 0.34 0.31 0.33", "r²SCAN, half a hole": "0.00 0.00 0.00 0.00 0.02 0.05 0.12 0.25 0.47 0.79 1.05 1.02 0.85 0.74 0.72 0.76 0.77 0.74 0.71 0.67 0.67 0.61 0.52 0.52 0.60 0.73 0.84 0.83 0.78 0.71 0.66 0.64 0.62 0.58 0.52 0.50 0.49 0.43 0.38 0.39 0.41", "LAK, whole hole": "0.00 0.00 0.00 0.00 0.01 0.03 0.09 0.22 0.47 0.80 0.95 0.81 0.69 0.68 0.65 0.65 0.65 0.61 0.55 0.53 0.52 0.51 0.46 0.43 0.48 0.58 0.70 0.72 0.62 0.58 0.54 0.50 0.48 0.47 0.45 0.40 0.38 0.37 0.33 0.31 0.33"}, "peaks_in_eV_(and_Mb)": {"r²SCAN, whole hole": "533.0 (0.97), 541.2 (0.77)", "r²SCAN, half a hole": "533.2 (1.07), 535.8 (0.78), 541.2 (0.85)", "LAK, whole hole": "532.9 (0.95), 541.3 (0.73)"}, "edge_eV": {"r²SCAN, whole hole": 531.63, "r²SCAN, half a hole": 531.49, "LAK, whole hole": 531.57}, "mean_energy_eV": {"r²SCAN, whole hole": 538.84, "r²SCAN, half a hole": 538.96, "LAK, whole hole": 538.83}}, "absorption_with_the_defect": {"cross-section_in_Mb_at_every_0.5_eV_from_528_eV": {"r²SCAN, whole hole": "0.00 0.00 0.00 0.00 0.00 0.01 0.03 0.08 0.19 0.36 0.52 0.66 0.79 0.95 1.06 1.02 1.01 1.06 1.02 0.95 0.88 0.73 0.56 0.49 0.48 0.43 0.38 0.40 0.47 0.45 0.39 0.41 0.42 0.39 0.34 0.28 0.24 0.23 0.24 0.27 0.28", "r²SCAN, half a hole": "0.00 0.00 0.00 0.00 0.01 0.02 0.06 0.13 0.24 0.35 0.45 0.56 0.74 0.91 0.93 0.93 1.06 1.17 1.23 1.30 1.23 0.97 0.78 0.73 0.65 0.53 0.50 0.58 0.57 0.50 0.52 0.55 0.54 0.48 0.39 0.32 0.29 0.28 0.30 0.31 0.31", "LAK, whole hole": "0.00 0.00 0.00 0.00 0.00 0.01 0.04 0.09 0.20 0.36 0.52 0.68 0.83 0.92 0.97 0.96 0.98 1.03 0.98 0.92 0.84 0.70 0.54 0.47 0.47 0.42 0.36 0.37 0.44 0.43 0.38 0.40 0.41 0.39 0.34 0.28 0.24 0.23 0.23 0.26 0.28"}, "peaks_in_eV_(and_Mb)": {"r²SCAN, whole hole": "535.0 (1.06), 536.5 (1.06), 542.1 (0.48), 543.9 (0.42)", "r²SCAN, half a hole": "537.6 (1.31), 541.7 (0.60), 543.6 (0.55)", "LAK, whole hole": "536.5 (1.03), 542.2 (0.45)"}, "edge_eV": {"r²SCAN, whole hole": 532.19, "r²SCAN, half a hole": 532.03, "LAK, whole hole": 532.16}, "mean_energy_eV": {"r²SCAN, whole hole": 538.39, "r²SCAN, half a hole": 538.73, "LAK, whole hole": 538.37}}, "change_from_the_perfect_film_eV": {"edge": {"r²SCAN, whole hole": 0.56, "r²SCAN, half a hole": 0.54, "LAK, whole hole": 0.59}, "mean energy": {"r²SCAN, whole hole": -0.45, "r²SCAN, half a hole": -0.23, "LAK, whole hole": -0.46}}, "run_times": ["r²SCAN ground state, with core levels and field gradients, in VASP, 2 runs (167 to 168 atoms): 599 to 848 s each on 16 vCPUs (AMD EPYC, Intel Xeon).", "r²SCAN single point with a core hole, and its absorption at that density, in VASP, 2 runs (167 to 168 atoms): 1,367 to 2,846 s each on 16 vCPUs (AMD EPYC).", "r²SCAN single point with half a core hole, and its absorption at that density, in VASP, 2 runs (167 to 168 atoms): 1,328 to 1,640 s each on 16 vCPUs (AMD EPYC).", "LAK single point with a core hole, and its absorption at that density, in VASP, 2 runs (167 to 168 atoms): 1,669 to 3,581 s each on 16 vCPUs (AMD EPYC, Intel Xeon).", "LAK ground state, with core levels and field gradients, in VASP, 2 runs (167 to 168 atoms): 760 to 1,043 s each on 16 vCPUs (AMD EPYC)."]}